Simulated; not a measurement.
{"fragment": "CH3", "formula": "CH3", "covered_by": "F*, 10 in the cell, or 9.8 a nm²", "face": "IrAl(110)", "about": "Part of a network of reactions for the thermal atomic layer deposition of IrAl on itself. The slab was cut from the crystal at rev-vdW-DF2's lattice (a = 3.006 Å), and is 6.5 Å thick, with its lowest 50% of atoms held and Al and Ir outermost. In rev-vdW-DF2 it had the lowest surface energy, by only 1 to 3%, of 8 endings of 5 low-index faces that aren't polar, each in its smallest cell, at chemical potentials midway between those of the film's equilibria with its two neighbouring solids. In rev-vdW-DF2's tests of this slab with Cl, CO and an adatom, a finer k-mesh than the energies' moved an energy of adsorption by up to 0.04 eV (2.2%), a wider cell (where the site was the same) by 0.02 eV (1.0%), and more held layers by 0.08 eV (4.1%), where the percentages are of those energies' mean size.", "method": "Plane-wave PAW DFT in our DFT code. rev-vdW-DF2 made the structures and vibrations, from starts that learned potentials proposed, and r²SCAN+rVV10, optB88-vdW and RPBE are single points on those structures. optB88-vdW is close kin to rev-vdW-DF2, so their agreement shows little. RPBE has no dispersion, so it binds large fragments too weakly, to the slab and to each other. A star marks what is adsorbed. Energies are electronic, with no zero-point energy unless they say so. PET-MAD ran with D3 dispersion. The slab is Al32Ir32, with its lowest 32 atoms held, in a cell of 1.02 nm² by 22.5 Å, with a dipole correction. Its k-mesh is 2×2 shifted for structures and 3×3 for energies, which are extrapolated from a Gaussian smearing of 0.2 eV. Each energy had a search for lower electronic states. rev-vdW-DF2's also tested for a magnet, and the other methods have spin only where it found one. In a bond or a structure the slab's atoms are marked (s) and the layer's (l), and z is from the slab's highest atom under the layer alone. Atoms count as bonded within 1.22 times the sum of their covalent radii plus 0.1 Å, and hollows of different stacking aren't told apart. Wavenumbers are with the slab held still, so by the reduced mass the stretch of a bond to one of its atoms is too low, by up to about half where that atom is much the lighter. The layer is held still too, so the stretch of a heavy atom's bond to one of its light atoms can be several times too low. The layer's copies are spectators, and whatever the equation names is added to them. Every structure has that same count, which stay whole on the slab but are arranged anew, and its energy is taken against the layer alone, as its own search arranged it, which needn't be the lowest way. What is added can squeeze the spectators into the rest of a small cell, which can cost more than on a wide face at this coverage. Only a metal atom that is added, bare or in a complex, may bond to spectators, and not if one of its ligands is their like. Any other bond to one counts as another species, and so as another step. Whether such a layer would form, or last at a process's temperature, isn't tested here.", "the_layer_alone_in_rev-vdW-DF2": {"copies_by_their_bonds": {"F to 1 Al": 4, "F to 2 Al and 1 Ir": 2, "F to 1 Al and 1 Ir": 2, "F to 2 Al": 2}, "it_rebuilds_the_face": "It moves atoms of the slab by up to about 1.5 Å."}, "known_errors": ["Against 9 binding energies of H, O and small molecules on Ru, Rh and Ir, derived from measurements, the mean absolute error was 0.33 eV (29% of the mean size) in rev-vdW-DF2, 0.49 (43%) in r²SCAN+rVV10, 0.33 (29%) in optB88-vdW and 0.29 (25%) in RPBE. In rev-vdW-DF2, all of them were too strong. RPBE's error is mostly that of NH₃ and two alkanes, which it binds too weakly or not at all. In rev-vdW-DF2, 7 differences between them of over 0.2 eV (0.61 on average) were 25% off, and 100% had the right sign. So rev-vdW-DF2 missed our pass mark (0.2 eV and 25%, with differences under 50% off and 85% right in sign). Trends between faces are barely tested. No measured case had a halogen, a precursor or a large ligand, or was on Mo or a compound.", "That check is of clean faces. Among spectators only two values were checked, water's binding among O on Ru and CO's barrier to burning among O on Rh (with 0.44 of a layer, against the measured 0.5), and the mean absolute error was 0.18 eV (20% of the mean size) in rev-vdW-DF2, 0.33 (37%) in r²SCAN+rVV10, 0.18 (21%) in optB88-vdW and 0.27 (30%) in RPBE. These are too few for a pass.", "A lower arrangement may exist. A fragment that is no step's reactant has seldom had such a start.", "Of 161 random states and tops on covered faces, a search twice as long from another seed found one lower by over 0.1 eV for 29 (18%), by 1.12 eV at most, and only a higher one for 25. It found one for 1 of the 2 that had none.", "In 14 random cases with no spin in the narrower cells, VASP's r²SCAN+rVV10 gave the saddles' heights over their two ends within 0.008 eV of this program's on average (1.0% of their mean size), and 0.04 eV at worst."], "search": "The learned potential PET-MAD relaxed 128 starts, and then 64 changes to the lowest. Some were set aside, as it bonded to a spectator (11 starts). Another learned potential relaxed the lowest again. DFT relaxed 5 of the proposed structures.", "reaction": "CH3(g) → CH3*", "its_energy_eV": {"covered": {"rev-vdW-DF2": -2.05, "r²SCAN+rVV10": -2.03, "optB88-vdW": -2.08, "RPBE": -1.48, "range": "0.60 eV, 31% of their mean size (0.05 eV without RPBE)", "signs": "agree"}, "clean": {"rev-vdW-DF2": -2.04, "r²SCAN+rVV10": -1.93, "optB88-vdW": -1.99, "RPBE": -1.58}}, "rise_from_the_clean_face_eV": {"rev-vdW-DF2": 0.0, "r²SCAN+rVV10": -0.11, "optB88-vdW": -0.09, "RPBE": 0.1, "range": "0.21 eV, of values near zero (0.11 eV without RPBE)", "signs": "differ, but only by RPBE's"}, "in_rev-vdW-DF2": {"bonded": "C to 1 Al and 1 Ir; H to 1 Al", "bonded_on_the_clean_face": "C to 1 Ir", "bonds_to_the_slab_Å": {"C1–Ir(s)": [2.24], "C1–Al(s)": [2.36], "H3–Al(s)": [2.03]}, "own_bonds_Å": {"C1–H2": 1.1, "C1–H3": 1.13, "C1–H4": 1.1}, "bader_charge_e": -0.27, "bader_charges_e": {"C1": -0.33, "H2": 0.07, "H3": -0.07, "H4": 0.06}, "work_function_eV": {"the_layer_alone": 6.72, "with_it": 6.73}, "wavenumbers_cm-1": "137 198 239 404 743 815 1299 1346 1444 2707 2984 3047", "to_the_nearest_spectators_Å": ["H2–F(l) 2.41", "H2–F(l) 2.69", "H3–F(l) 2.84"], "structure_Å": "C1 0.00 0.00 0.57; H2 -0.36 -0.87 1.13; H3 1.11 -0.02 0.75; H4 -0.31 0.91 1.10; Al(s) 1.52 0.01 -1.23; Ir(s) -0.94 0.07 -1.47; F(l) -2.71 -0.69 1.60; F(l) -1.40 -3.16 0.16; F(l) 2.90 2.18 0.90"}, "doubts": ["Some of these results are doubtful; see the notes after them."], "notes_on_the_results": {"doubts": ["CH3*, with the layer, moves an atom of the slab by about 1.55 Å, so it doesn't simply lie on the face as that was cut.", "In rev-vdW-DF2 4 of 5 starts of CH3* didn't stay as they were. The lowest of those moved an atom of the surface by 2.1 Å, 0.36 eV below the given state, which may be short-lived."]}, "run_times": ["a search for a fragment's layers with the learned potential PET-MAD (84 atoms): 1,885 s on 16 vCPUs (AMD EPYC).", "anneals by molecular dynamics, and relaxations with a learned potential, and not DFT (74 atoms): 93 s on one shared H100.", "relaxations with a learned potential, and not DFT, 2 runs (74 to 78 atoms): 1 to 2 s each on one shared H100.", "rev-vdW-DF2 relaxation of a slab in our DFT code, 10 runs (74 to 78 atoms): 40 to 169 s each on 16 vCPUs (AMD EPYC, Intel Xeon).", "rev-vdW-DF2 single point on a slab in our DFT code, with a search for lower electronic states, 3 runs (74 to 78 atoms): 19 to 363 s each on 16 vCPUs (AMD EPYC, Intel Xeon).", "a search for a fragment's poses with the learned potential PET-MAD (68 atoms): 53 s on 16 vCPUs (AMD EPYC).", "a search for a fragment's poses among spectators with the learned potential PET-MAD (78 atoms): 857 s on 16 vCPUs (Intel Xeon).", "r²SCAN+rVV10 single point on a slab in our DFT code, with a search for lower electronic states, 2 runs (74 to 78 atoms): 132 to 156 s each on 16 vCPUs (AMD EPYC, Intel Xeon).", "optB88-vdW single point on a slab in our DFT code, with a search for lower electronic states, 2 runs (74 to 78 atoms): 44 to 84 s each on 16 vCPUs (AMD EPYC, Intel Xeon).", "RPBE single point on a slab in our DFT code, with a search for lower electronic states, 2 runs (74 to 78 atoms): 24 to 35 s each on 16 vCPUs (AMD EPYC).", "rev-vdW-DF2 force constants of an adsorbate by finite differences in our DFT code (78 atoms): 555 s on 16 vCPUs (Intel Xeon)."]}